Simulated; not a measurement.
{"formula": "ZrMoO4", "space_group": "I4_1/amd", "property": "phonon spectrum", "method": {"name": "harmonic phonons by finite displacements in r²SCAN+U", "program": "Our DFT code for the forces and phonopy 4.13 for the interpolation, with our own scripts for the force constants and sums", "known_error": "In our tests of r²SCAN, 11 of 136 crystals with a measured structure had an imaginary mode, and in 7 crystals whose lowest mode was at 20i to 73i cm⁻¹, VASP's lay within 9 cm⁻¹ of it."}, "notes": ["The force constants are from frozen waves at 10 distinct wavevectors, on a superlattice that is at least 14 Å across.", "The LO–TO splitting is from Born charges and ε∞ found by perturbation theory in our DFT code with PBEsol+U, on the crystal as relaxed in PBEsol+U, with a U of 4.38 eV on Mo, so the longitudinal modes and the highest frequency are less sure than the rest.", "The zone's boundary is listed only where a wave doubles the cell.", "The dispersion's lines are in the reciprocal axes of the conventional cell, and run from Γ up to the wave that doubles the primitive cell. At ζ = 0 the longitudinal modes have their shift for that direction.", "A negative frequency is an imaginary one.", "Wavevectors q are in the reciprocal axes of the conventional cell.", "The remaining notes are on the crystal's structure and ground state.", "The gap in r²SCAN+U may be too narrow, but a U on Mo or W can also open a gap in a crystal that is really a metal.", "r²SCAN+U can choose the wrong magnetic order, or give one to a crystal that really has none."], "caution": "Some of these results are doubtful; see the notes after them.", "values": {"has_imaginary_modes": true, "most_imaginary_frequency_cm-1": -63, "most_imaginary_at": "Γ", "highest_frequency_cm-1": 692, "optical_frequencies_at_gamma_cm-1": [-63, 161, 161, 161, 166, 174, 187, 257, 257, 276, 276, 318, 328, 338, 338, 343, 352, 352, 356, 463, 463, 474, 474, 565, 565, 576, 587, 587, 591, 604, 658, 677, 687], "frequencies_at_zone_boundary_cm-1": {"q = (0, 0, 1)": [79, 79, 116, 116, 123, 123, 164, 164, 164, 164, 265, 265, 311, 311, 312, 312, 358, 358, 359, 359, 368, 368, 444, 444, 546, 546, 566, 566, 578, 578, 588, 588, 660, 660, 692, 692], "q = (1/2, 0, 1/2)": [128, 134, 141, 143, 151, 178, 195, 213, 259, 266, 272, 278, 285, 304, 306, 317, 337, 351, 380, 387, 451, 451, 471, 473, 486, 490, 548, 550, 581, 582, 589, 594, 635, 648, 656, 669], "q = (1/2, 1/2, 0)": [133, 133, 153, 153, 166, 166, 179, 179, 272, 272, 273, 273, 302, 302, 412, 412, 432, 432, 433, 433, 468, 468, 497, 497, 511, 511, 524, 524, 525, 525, 581, 581, 583, 583, 634, 634]}, "dispersion_cm-1": {"(ζ, 0, 0)": {"ζ = 0": [-63, 0, 0, 0, 161, 161, 161, 166, 174, 187, 257, 272, 276, 276, 318, 328, 338, 343, 352, 352, 356, 463, 463, 472, 474, 565, 565, 576, 587, 587, 591, 604, 630, 658, 677, 687], "ζ = 1/2": [119, 119, 142, 152, 167, 178, 179, 179, 263, 270, 271, 273, 275, 304, 312, 319, 320, 329, 426, 428, 450, 457, 459, 474, 481, 492, 509, 573, 576, 581, 589, 597, 624, 642, 669, 671], "ζ = 1": [79, 79, 116, 116, 123, 123, 164, 164, 164, 164, 265, 265, 311, 311, 312, 312, 358, 358, 359, 359, 368, 368, 444, 444, 546, 546, 566, 566, 578, 578, 588, 588, 660, 660, 692, 692]}, "(ζ, ζ, 0)": {"ζ = 0": [-63, 0, 0, 0, 161, 161, 161, 166, 174, 187, 257, 272, 276, 276, 318, 328, 338, 343, 352, 352, 356, 463, 463, 472, 474, 565, 565, 576, 587, 587, 591, 604, 630, 658, 677, 687], "ζ = 1/4": [91, 111, 143, 157, 165, 171, 178, 210, 221, 240, 243, 245, 312, 315, 347, 349, 362, 364, 377, 384, 405, 441, 456, 499, 502, 536, 548, 559, 577, 578, 578, 587, 630, 641, 648, 669], "ζ = 1/2": [133, 133, 153, 153, 166, 166, 179, 179, 272, 272, 273, 273, 302, 302, 412, 412, 432, 432, 433, 433, 468, 468, 497, 497, 511, 511, 524, 524, 525, 525, 581, 581, 583, 583, 634, 634]}, "(0, 0, ζ)": {"ζ = 0": [-63, 0, 0, 0, 161, 161, 166, 166, 174, 187, 257, 257, 276, 276, 318, 338, 338, 343, 352, 352, 356, 463, 463, 474, 474, 565, 565, 576, 587, 587, 591, 604, 624, 658, 677, 687], "ζ = 1/2": [65, 65, 127, 128, 148, 152, 152, 165, 165, 199, 199, 264, 307, 307, 331, 331, 334, 339, 349, 349, 353, 400, 400, 525, 525, 544, 572, 572, 577, 584, 588, 588, 650, 666, 686, 687], "ζ = 1": [79, 79, 116, 116, 123, 123, 164, 164, 164, 164, 265, 265, 311, 311, 312, 312, 358, 358, 359, 359, 368, 368, 444, 444, 546, 546, 566, 566, 578, 578, 588, 588, 660, 660, 692, 692]}}, "density_of_states": {"bin_width_cm-1": 40, "percent_of_modes": [0, 1, 2, 10, 9, 4, 7, 6, 10, 7, 6, 4, 5, 7, 13, 4, 6, 1], "percent_imaginary": "<0.1"}, "mean_frequency_cm-1": null, "zero_point_energy_meV_per_atom": null, "vibrational_entropy_J_per_K_mol_atoms": null, "isochoric_heat_capacity_J_per_K_mol_atoms": null}, "structure": {"origin_choice": 2, "cell": {"a": 5.018, "c": 10.034}, "sites": [["Zr", "4a", 0, 0.75, 0.125], ["Mo", "4b", 0, 0.25, 0.375], ["O", "16f", 0.2562, 0, 0]], "relaxed_in": "r²SCAN+U (U = 2.7 eV on Mo)", "starting_structure": "a calculated one from the Alexandria database"}, "ground_state": {"method": "r²SCAN+U", "program": "our DFT code", "energy_above_hull_meV_per_atom": 46, "magnetic_order": "ferromagnetic"}, "notes_on_the_results": {"notes": ["There are imaginary modes at 1 of the 10 wavevectors that were calculated. The lowest calculated mode is 63i cm⁻¹ at Γ. It has 100% of its kinetic energy on O, and moves the atoms mostly along c. O moves furthest. So the crystal would distort at 0 K, unless zero-point motion prevents it. Heat can make such a structure stable, which harmonic phonons can't show.", "The optical frequencies at Γ are without the shift of the longitudinal modes, which takes none above the highest.", "The sums over the modes don't count as values, since they need every mode to be real. With every imaginary mode taken as a real one of the same size, the sums over the zone give a mean frequency of 385 cm⁻¹, a zero-point energy of 71.6 meV per atom, and at 298 K an entropy of 16.3 and a heat capacity of 18.5 J/(K·mol of atoms).", "The forces are those of its calculated ferromagnetic order at 0 K.", "The remaining notes are on the crystal's structure and ground state.", "The gap depends on the magnetic order: on the k-points of the final runs in r²SCAN+U, an order with opposed spins at +1.4 meV per Mo has a gap about 0.4 eV wider than the given order's.", "A U works against bonds between atoms of Mo or W, and favours moments in their place. In this crystal, atoms of Mo or W have moments, and their polyhedra share edges or faces. Not all such neighbours really bond. But if these do, their moments, their couplings and the gap may be false, and a form with shorter bonds may be more stable. An oxide may also seem much more stable than it is: of 36 with such moments, the U lowered the energy above the hull in 28, and by over 100 meV per atom in 11."]}, "run_times": {"this_property": ["Our DFT code, r²SCAN+U single point (12 atoms, 128 k-points, spin-polarised): 10 s on 4 vCPUs (AMD EPYC).", "Our DFT code, r²SCAN+U single point, 11 runs (spin-polarised): from 13 s (12 atoms, 128 k-points) to 28 s (24 atoms, 64 k-points) on 16 vCPUs (AMD EPYC), summing to 3.5 min.", "Our DFT code, r²SCAN+U single point, 47 runs (spin-polarised): from 16 s (24 atoms, 64 k-points) to 54 s (48 atoms, 32 k-points) on 16 vCPUs, summing to 28 min.", "Our DFT code, PBEsol+U single point, 5 runs (12 atoms, spin-polarised): from 6 s (75 k-points) to 11 s (288 k-points) on 4 vCPUs (AMD EPYC), summing to 36 s.", "Our DFT code, PBEsol+U search for the lowest filling of the orbitals, 2 runs (12 atoms, 16 k-points, spin-polarised, light settings): 3 to 4 s each on 4 vCPUs (AMD EPYC).", "Our DFT code, PBEsol+U relaxation (12 atoms, 75 k-points, spin-polarised, 5 steps): 11 s on 4 vCPUs (AMD EPYC).", "Our DFT code, PBEsol+U single point with band energies, 3 runs (12 atoms, 288 k-points, spin-polarised): from 13 s (bands at 45 k-points) to 17 s (bands at 61 k-points) on 4 vCPUs (AMD EPYC), summing to 43 s.", "Our DFT code, PBEsol+U DFPT permittivity and Born charges with their ground state (12 atoms, 128 k-points, 128-point k-mesh for the field's response in a reduced basis, 1,920-point k-mesh for the sum of the electric susceptibility, spin-polarised): 3.4 min on 16 vCPUs (AMD EPYC).", "phonopy, phonon spectrum and thermal properties from given force constants (12 atoms): 15 s on 4 vCPUs (Intel Xeon).", "phonopy, phonon density of states from given force constants (12 atoms): 8 s on 4 vCPUs (Intel Xeon).", "phonopy, phonon dispersion from given force constants (12 atoms): 3 s on 4 vCPUs (Intel Xeon).", "Together these used 9.5 vCPU-hours."]}}